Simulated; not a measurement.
{"material": "amorphous Zn₅₆Ga₄₄ oxide", "family": "amorphous oxide semiconductors", "design": {"base": "Zn", "second": "Ga", "second_percent": 44, "third": null, "third_percent": 0, "fourth": null, "fourth_percent": 0}, "nominal_atomic_percent": {"Ga": 19.82, "O": 54.95, "Zn": 25.23}, "method": "One cell of this glass, which learned potentials quenched from the melt and DFT then relaxed. One cell's values scatter about the glass's. Springs kept the hot anions from pairing. So fast a quench leaves more disorder than a real glass has, and the composition may really crystallise or unmix. VASP then calculated the cells in r²SCAN+rVV10 at one k-point, without spin. A cell counts as relaxed if no force is over 0.15 eV/Å. A learned potential proposes how the ions follow a strain or a field, and directions in which it slides are pinned. That can leave one cell's modulus a fifth too high. The moduli are Voigt's averages, an upper bound. Neighbours are counted within 1.32 times the cation's usual distance to its three nearest anions, and their means are over the cations. The mean bond length averages each kind of bond's median. The formation energy is from the elements' crystals and molecules, whose runs had their own cutoff and k-meshes, with no correction. The electrons' responses are plain r²SCAN's. ε∞ is from our DFT code, by perturbation theory on a 3×3×3 mesh, with the cells as VASP had relaxed them. The ions' part of κ is VASP's, with Born charges from a finite field at one k-point. The spectrum is VASP's, of independent electrons on a 3×3×3 mesh, with the empty bands raised by HSE06's shift. Tauc's line is fitted where α is 30,000 to 200,000 per cm, and no gap is given where it ends well below the cells' lowest transitions. The index is at 633 nm, from our DFT code's ε∞, with that spectrum's dispersion.", "check_against_measurements": {"summary": "Against measurements on dense films and bulk glasses of oxides and oxynitrides, this method's mean error, and its root-mean-square error in a change, were: density 1% low and 5% (45 cases); Young's modulus 18% low and 21% (29 cases); index 1% high and 3% (34 cases); dielectric constant κ 3% low and 37% (76 cases); Tauc gap 13% low and 23% (31 cases, and 1 with no value). Over amorphous materials of all sorts, they were 1% high and 2% for 50 bond lengths, and 1% high and 13% for 53 coordination numbers. No formation energy or thermal conductivity was compared. Those cases had ε∞ from VASP's finite field at one k-point, so the index and κ with our DFT code's ε∞ haven't been compared with measurements.", "properties": {"density": {"bar": "met", "least_change_taken_as_resolved": "12%"}, "Young's modulus": {"bar": "missed, with an error in a change of 21% (23% among films), against a bar of 11% and 64% for predicting no change", "least_change_taken_as_resolved": "26%"}, "refractive index": {"bar": "missed, with an error in a change of 4.1% among films, against a bar of 3.5% and 19% for predicting no change", "least_change_taken_as_resolved": "7%"}, "dielectric constant κ": {"bar": "missed, with an error in a change of 37% (45% among films), against a bar of 15% and 90% for predicting no change", "least_change_taken_as_resolved": "57%"}, "mean bond length": {"bar": "missed, with an error in a change of 2.7% among films, against a bar of 2% and 22% for predicting no change", "least_change_taken_as_resolved": "4%"}, "mean coordination number": {"bar": "missed, with an error in a change of 13% (15% among films), against a bar of 10% and 69% for predicting no change", "least_change_taken_as_resolved": "17%"}}}, "atoms_in_the_cell": {"Ga": 20, "O": 56, "Zn": 26}, "density_g_per_cm3": 5.399, "youngs_modulus_gpa": 100.133, "mean_coordination": 4.348, "mean_bond_length_angstrom": 1.937, "formation_energy_ev_per_atom": -1.78, "static_dielectric_constant": 12.374, "refractive_index": 2.004, "bulk_modulus_gpa": 104.32, "shear_modulus_gpa": 37.362, "electronic_dielectric_constant": 3.854, "hse06_gap_between_levels_at_gamma_ev": 2.823, "failures": [], "structure_from_the_learned_potential": {"cubic_cell_side_angstrom": 10.737, "positions_angstrom": {"Ga": [[3.447, 6.407, 3.856], [6.572, 2.578, 5.092], [10.197, 0.733, 4.607], [3.905, 3.387, 7.271], [2.055, 0.96, 2.694], [10.374, 6.879, 7.39], [1.375, 6.701, 1.527], [10.165, 0.542, 10.306], [9.602, 2.123, 2.049], [6.558, 10.366, 6.601], [8.345, 1.606, 7.874], [3.589, 8.956, 1.906], [8.619, 8.783, 5.621], [2.871, 6.765, 6.979], [4.473, 0.169, 4.556], [5.362, 1.088, 9.195], [8.327, 9.287, 8.783], [8.991, 4.358, 8.691], [6.255, 9.659, 0.543], [3.19, 9.809, 7.649]], "O": [[1.31, 6.338, 7.824], [1.947, 10.218, 6.264], [5.785, 1.369, 3.714], [6.632, 9.304, 2.286], [9.395, 0.146, 8.647], [0.778, 10.515, 3.621], [1.136, 4.854, 1.619], [8.282, 7.231, 4.535], [3.147, 7.161, 2.196], [0.744, 7.804, 3.004], [9.379, 5.362, 7.113], [5.87, 3.539, 0.802], [8.02, 5.594, 9.883], [4.9, 3.29, 5.566], [10.141, 4.963, 4.198], [5.899, 0.767, 0.275], [1.511, 9.636, 8.793], [5.135, 5.957, 10.126], [7.807, 2.952, 9.048], [3.847, 5.228, 7.13], [0.958, 1.563, 10.154], [0.7, 2.247, 2.225], [3.006, 1.333, 4.344], [9.639, 10.4, 5.95], [7.505, 8.713, 10.31], [3.774, 8.056, 7.964], [2.317, 10.289, 1.397], [4.721, 10.543, 6.339], [10.395, 7.937, 5.892], [2.647, 3.919, 9.924], [7.359, 1.419, 6.258], [8.854, 1.302, 0.589], [2.72, 4.709, 3.996], [10.337, 6.854, 0.654], [0.33, 2.306, 4.967], [7.523, 6.345, 2.002], [7.559, 8.804, 7.198], [10.402, 9.661, 0.362], [2.058, 7.115, 10.509], [3.311, 2.275, 1.968], [9.824, 8.119, 8.635], [5.013, 2.813, 8.63], [3.752, 9.5, 3.65], [8.852, 1.153, 3.418], [4.59, 8.867, 0.383], [7.078, 9.678, 4.906], [5.267, 6.393, 4.123], [6.607, 5.579, 7.004], [2.606, 7.316, 5.25], [2.264, 2.635, 7.282], [8.848, 3.755, 1.614], [7.726, 3.953, 4.733], [10.636, 4.334, 9.586], [3.806, 0.174, 9.01], [9.819, 2.752, 7.484], [6.815, 0.247, 8.431]], "Zn": [[1.896, 3.143, 0.761], [5.169, 1.924, 1.695], [7.525, 2.697, 0.181], [0.886, 2.828, 8.621], [7.963, 5.767, 5.766], [10.331, 6.874, 4.215], [0.212, 9.886, 7.348], [1.6, 5.452, 9.518], [6.45, 5.975, 8.75], [0.302, 9.414, 2.064], [0.955, 4.064, 3.44], [4.522, 4.049, 10.107], [9.858, 3.681, 5.752], [0.548, 8.281, 9.955], [6.665, 7.614, 3.357], [3.909, 7.496, 9.892], [6.453, 5.412, 0.773], [7.316, 10.737, 3.328], [5.246, 5.393, 5.741], [8.493, 7.222, 0.39], [1.884, 9.03, 4.638], [3.695, 3.121, 3.919], [8.366, 4.924, 3.124], [2.285, 0.085, 10.205], [10.097, 4.908, 0.645], [1.83, 1.431, 5.922]]}}, "structure_relaxed_by_dft": {"cubic_cell_side_angstrom": 10.707, "positions_angstrom": {"Ga": [[3.453, 6.381, 3.857], [6.563, 2.565, 5.059], [10.144, 0.762, 4.617], [3.91, 3.378, 7.261], [2.032, 0.946, 2.691], [10.365, 6.879, 7.346], [1.397, 6.659, 1.523], [10.128, 0.531, 10.297], [9.55, 2.114, 2.049], [6.517, 10.307, 6.59], [8.34, 1.594, 7.834], [3.574, 8.911, 1.901], [8.596, 8.772, 5.597], [2.896, 6.765, 6.969], [4.455, 0.156, 4.542], [5.366, 1.098, 9.173], [8.271, 9.274, 8.751], [8.948, 4.369, 8.653], [6.24, 9.64, 0.53], [3.176, 9.801, 7.633]], "O": [[1.325, 6.343, 7.807], [1.91, 10.19, 6.255], [5.756, 1.367, 3.686], [6.626, 9.275, 2.271], [9.381, 0.146, 8.624], [0.723, 10.481, 3.624], [1.134, 4.814, 1.614], [8.268, 7.221, 4.513], [3.181, 7.1, 2.177], [0.779, 7.781, 2.997], [9.377, 5.356, 7.063], [5.848, 3.545, 0.826], [7.998, 5.599, 9.85], [4.884, 3.268, 5.547], [10.112, 4.955, 4.156], [5.905, 0.787, 0.283], [1.52, 9.609, 8.788], [5.123, 5.959, 10.099], [7.813, 2.923, 9.034], [3.871, 5.226, 7.138], [0.947, 1.564, 10.138], [0.68, 2.221, 2.208], [2.985, 1.317, 4.331], [9.578, 10.403, 5.968], [7.46, 8.657, 10.268], [3.813, 8.059, 7.938], [2.276, 10.234, 1.406], [4.682, 10.51, 6.336], [10.398, 7.948, 5.842], [2.642, 3.895, 9.872], [7.298, 1.402, 6.26], [8.79, 1.25, 0.618], [2.712, 4.687, 3.995], [10.324, 6.832, 0.659], [0.34, 2.341, 4.927], [7.512, 6.344, 1.996], [7.52, 8.723, 7.164], [10.324, 9.599, 0.364], [2.068, 7.105, 10.48], [3.288, 2.259, 1.952], [9.804, 8.129, 8.581], [5.048, 2.824, 8.608], [3.741, 9.449, 3.644], [8.775, 1.214, 3.459], [4.564, 8.874, 0.366], [7.04, 9.656, 4.875], [5.281, 6.368, 4.132], [6.641, 5.423, 7.018], [2.604, 7.299, 5.239], [2.263, 2.631, 7.262], [8.803, 3.744, 1.588], [7.718, 3.945, 4.709], [10.604, 4.334, 9.542], [3.791, 0.217, 8.989], [9.808, 2.735, 7.432], [6.804, 0.186, 8.428]], "Zn": [[1.876, 3.118, 0.742], [5.152, 1.925, 1.705], [7.489, 2.677, 0.187], [0.879, 2.825, 8.59], [7.934, 5.775, 5.743], [10.31, 6.858, 4.184], [0.192, 9.868, 7.363], [1.602, 5.439, 9.492], [6.422, 6.004, 8.713], [0.297, 9.384, 2.055], [0.955, 4.002, 3.444], [4.512, 4.049, 10.089], [9.819, 3.702, 5.725], [0.542, 8.243, 9.931], [6.643, 7.604, 3.346], [3.906, 7.494, 9.854], [6.448, 5.41, 0.762], [7.302, 0.008, 3.292], [5.266, 5.354, 5.741], [8.486, 7.221, 0.397], [1.822, 8.991, 4.634], [3.693, 3.104, 3.901], [8.341, 4.921, 3.098], [2.29, 0.088, 10.196], [10.064, 4.886, 0.635], [1.809, 1.432, 5.908]]}}, "run_times": ["r²SCAN response to a field in our DFT code, 4 runs (100 to 102 atoms): 26 to 30 s each on one H100."]}